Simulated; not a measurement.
{"formula": "CsKCuCl4", "space_group": "P2_1/m", "property": "magnetic ground state among collinear orders", "method": {"name": "r²SCAN+rVV10", "program": "dft", "known_error": "On insulators without a U in our tests, it told rightly whether a magnet has a net moment or is an antiferromagnet in 124 of 135, missed measured ordered moments by 0.4 μB on average, and gave an order to 9 of 22 that really have none. Its competing phases and elements may have used any of our builds. Put on one zero, their energies agreed within 0.13 meV per atom in nine of ten, but about one magnetic run in fifty ended in another state."}, "notes": ["The moments are spins alone, and a site's is that within a sphere whose radius is about 0.4 of its atom's shortest bond.", "A label such as Cl1 counts that element's sites, in the structure's order.", "Without a U, the gap in r²SCAN+rVV10 of a compound with moments on an open d shell can be several times too narrow."], "caution": "Some of these results are doubtful; see the notes after them.", "values": {"magnetic_order": "antiferromagnetic", "kind_of_order_is_decided_in_this_method": false, "net_moment_μB_per_formula_unit": 0.0, "site_moments_μB": {"Cu": [0.58, -0.58], "Cl1": [0.07, -0.07], "Cl2": [0.07, -0.07], "Cl3": [0.07, -0.07]}, "list_of_orders": [{"order": "the ground state's order (spins opposed in half of the Cu–Cu pairs at 5.74 Å, all at 6.03 Å and half at 6.47 Å)", "energy_meV_per_magnetic_atom": -0.5}, {"order": "spins opposed in half of the Cu–Cu pairs at 5.74 Å, none at 6.03 Å and half at 6.47 Å", "energy_meV_per_magnetic_atom": -0.4}, {"order": "spins opposed in all of the Cu–Cu pairs at 5.74 Å, all at 6.03 Å and none at 6.47 Å", "energy_meV_per_magnetic_atom": -0.1}, {"order": "spins opposed in all of the Cu–Cu pairs at 5.74 Å, all at 6.03 Å and all at 6.47 Å", "energy_meV_per_magnetic_atom": 0.0}, {"order": "parallel spins", "energy_meV_per_magnetic_atom": 0}]}, "structure": {"cell": {"a": 6.028, "b": 7.289, "c": 9.305, "beta": 100.42}, "sites": [["Cs", "2e", 0.2443, 0.25, 0.4081], ["K", "2e", 0.6719, 0.25, 0.9604], ["Cu", "2e", 0.1266, 0.25, 0.7905], ["Cl", "2e", 0.1935, 0.25, 0.0358], ["Cl", "2e", 0.799, 0.25, 0.6355], ["Cl", "4f", 0.2783, 0.518, 0.7467]], "relaxed_in": "r²SCAN+rVV10", "starting_structure": "a calculated one from the Alexandria database"}, "ground_state": {"method": "r²SCAN+rVV10", "program": "dft", "energy_above_hull_meV_per_atom": 33}, "notes_on_the_results": {"notes": ["By their coarse meshes of k-points, the list's energies can be several meV off.", "The lowest orders that were compared lie within 1 meV per magnetic atom of each other, so in this method the crystal would order only below about 10 K, if at all, unless other pairs of spins couple more strongly.", "The magnetic order is undecided, since the lowest states are too close to rank with confidence. One of them has a net moment of 1.0 μB per formula unit, and the values are for another. Spins are opposed in half of the Cu–Cu pairs at 5.74 Å and in all at 6.03 Å. The spins form (1 1 −2) layers 1.4 to 2.1 Å apart, two up and two down.", "This is the lowest state found from 11 collinear starts. The list's distances and energies, per Cu, are from rougher runs with fewer k-points, on the structure relaxed from parallel spins. With the full k-points, and relaxed only where that promised a gain, this state lies 0.4 meV per Cu below parallel spins. Relaxing this order promised next to no gain, so its structure is the one to which the parallel start relaxed. The gap depends on the order: in r²SCAN+rVV10 and on the same k-points, another state, with a net moment of 1.0 μB per formula unit, has a gap that is 0.22 eV narrower. The list leaves out further states, from 0.0 up."]}}